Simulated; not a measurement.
{"formula": "Ba3Sc4O9", "space_group": "R-3m", "property": "quasiparticle band gap", "method": {"name": "G₀W₀ from r²SCAN, without phonons or spin–orbit coupling, but for the values that name the coupling", "program": "dft", "known_error": "In our tests on 25 oxides such as SnO₂, CaO and LaAlO₃, G₀W₀ from r²SCAN missed 12 measured band gaps by 0.4 eV on average, either way, and lay 0.3 above 13 edges of absorption."}, "notes": ["For the gap with spin–orbit coupling, each band edge is moved as the coupling moves it in r²SCAN.", "Excitons absorb light below this gap: by some tens of meV in a covalent semiconductor, by up to several tenths of an eV in an oxide, and by 1 to 4 eV where molecular ions or separate groups, such as NO₂⁻ or VO₄³⁻, hold them.", "The DFT code gives the quasiparticle levels, and our own scripts extrapolate them in plane waves and k-points and interpolate them onto a denser mesh of k-points.", "Coordinates of k are in the reciprocal axes of the conventional cell."], "structure": {"cell": {"a": 5.789, "c": 23.816}, "sites": [["Ba", "3a", 0, 0, 0], ["Ba", "6c", 0, 0, 0.4211], ["Sc", "6c", 0, 0, 0.1577], ["Sc", "6c", 0, 0, 0.2821], ["O", "9e", 0.5, 0, 0], ["O", "18h", 0.1614, 0.8386, 0.7769]], "relaxed_in": "r²SCAN", "starting_structure": "a calculated one, made by putting other elements into a structure from the Materials Project or the Crystallography Open Database and relaxing it with the learned potential PET-OMat"}, "values": {"band_gap_eV": 5.48, "gap_type": "indirect", "valence_top_at": "zone-boundary point k = (0, 0, 1.5)", "conduction_bottom_at": "zone-boundary point k = (0.5, 0, 0.5)", "least_direct_gap_eV": 5.76, "least_direct_gap_at": "near k = (0.38, 0, 0.07)", "numerical_error_eV": 0.09, "quasiparticle_weight_at_valence_top": 0.76, "quasiparticle_weight_at_conduction_bottom": 0.82, "gap_between_the_same_states_in_r²SCAN_eV": 3.97, "gap_between_the_same_states_with_bare_exchange_eV": 13.9, "band_gap_with_spin_orbit_eV": 5.48, "least_direct_gap_with_spin_orbit_eV": 5.76}, "ground_state": {"method": "r²SCAN", "program": "dft", "energy_above_hull_meV_per_atom": 0, "band_gap_eV": 3.97, "magnetic_order": "none"}, "notes_on_the_results": {"notes": ["On 32 k-points, with the screening and the empty bands cut off at 100 eV, G₀W₀'s gap is an unconverged 5.02 eV. Extrapolating the mesh, from 16 and 32 points, changes that by 0.00 eV. Extrapolating the basis, by runs with harder PAW files and cutoffs of up to 260 eV on a coarser mesh, and by a remainder that is fitted to higher cutoffs in small cells, changes it by +0.46 eV. The numerical error is about ±0.09 eV, mostly from the basis.", "Spin–orbit coupling changes r²SCAN's gap by under 0.02 eV."]}, "run_times": {"this_property": ["G₀W₀@r²SCAN quasiparticle energies with their ground state, 4 runs (16 atoms): from 15 s (4 k-points, 587 bands, 100 eV screening cutoff) to 45 s (4 k-points, 1,173 bands, 165 eV screening cutoff) on 4 vCPUs (AMD EPYC), summing to 1.9 min.", "G₀W₀@r²SCAN quasiparticle energies with their ground state, 2 runs (16 atoms): 17 s (32 k-points, 587 bands, 100 eV screening cutoff) and 36 s (4 k-points, 2,257 bands, 260 eV screening cutoff) on 16 vCPUs (AMD EPYC).", "r²SCAN single point with band energies, 2 runs (16 atoms, 49 k-points): 7 s (bands at 1 k-point) and 8 s (bands at 4 k-points) on 4 vCPUs (AMD EPYC).", "r²SCAN+SOC single point with band energies (16 atoms, 49 k-points, with a search for the band edges over many further k-points): 18 s on 16 vCPUs (AMD EPYC).", "Together these used 28 vCPU-minutes."]}}